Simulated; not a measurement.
{"formula": "KNa2CuO2", "space_group": "I4mm", "property": "spin–orbit splittings at the band edges", "method": {"name": "r²SCAN with spin–orbit coupling", "program": "dft", "known_error": "In our tests on 11 semiconductors with no atom heavier than tellurium, r²SCAN's split-off energies were typically 5% under the measured ones (in Carrier and Wei, arXiv:cond-mat/0403409), while its gaps are usually too narrow, and its spin splittings have had only one test against measurement (Sakano et al., arXiv:1205.3005)."}, "notes": ["The bands, and so the gap, were made self-consistent with spin–orbit coupling, with no atom moved.", "Coordinates of k are in the reciprocal axes of the conventional cell.", "The remaining notes are on the crystal's structure and ground state.", "A real form can lie above another if it is made at high pressure or temperature. DFT can also misrank two forms, as r²SCAN puts rutile above anatase, and hcp Co above bcc.", "r²SCAN binds monovalent Cu in oxides too weakly against divalent Cu and the metal, by about 0.1 eV for each Cu atom in our test against measurement. So it makes Cu₂O unstable against CuO and Cu, though the real one is stable.", "r²SCAN puts Cu's and Ag's filled d levels too high, so such a compound's gap is typically 0.8 to 1.5 eV too narrow, and can close."], "caution": "The crystal's structure or ground state is in some doubt; see the notes after the results.", "structure": {"cell": {"a": 4.355, "c": 10.601}, "sites": [["K", "2a", 0, 0, 0], ["Na", "4b", 0, 0.5, 0.2035], ["Cu", "2a", 0, 0, 0.4288], ["O", "2a", 0, 0, 0.2606], ["O", "2a", 0, 0, 0.5978]], "relaxed_in": "r²SCAN", "starting_structure": "a calculated one from the Materials Project"}, "values": {"r²SCAN_gap_without_the_coupling_eV": 2.01, "r²SCAN_gap_with_the_coupling_eV": 1.97, "valence_top_at": "zone-boundary point k = (0, 0, 1)", "conduction_bottom_at": "Γ", "valence_spin_splitting_meV": 0, "valence_spin_splitting_coefficient_α_eV_Å": "under 0.05", "conduction_spin_splitting_meV": 0, "conduction_spin_splitting_coefficient_α_eV_Å": "under 0.05"}, "ground_state": {"method": "r²SCAN", "program": "dft", "energy_above_hull_meV_per_atom": 7, "magnetic_order": "none"}, "notes_on_the_results": {"notes": ["Without the coupling, neither edge is a threefold level that lies clear of the other bands, so no split-off energy is given.", "Spins at the valence edge: the band's two branches lie within 1 meV of each other. Near the zone-boundary point k = (0, 0, 1) they have no splitting that is linear in k, or one with a coefficient under 0.05 eV Å.", "Spins at the conduction edge: the band's two branches lie within 1 meV of each other. Near Γ they have no splitting that is linear in k, or one with a coefficient under 0.05 eV Å. The fit gives about 0.007, which is too small to be resolved here.", "The remaining notes are on the crystal's structure and ground state.", "The crystal lies 7 meV per atom above another structure of this formula, one from Alexandria in space group Pnnm."]}, "run_times": {"this_property": ["r²SCAN+SOC single point with band energies (6 atoms, 128 k-points, with a search for the band edges over many further k-points): 13 s on 16 vCPUs (AMD EPYC)."]}}